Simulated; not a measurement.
{"formula": "MnSe2O5", "space_group": "C2/c", "property": "dielectric response", "method": {"name": "r²SCAN+U (U = 1.7 eV on Mn) finite displacements for the vibrations and the Born charges, by forces and Berry phases, and HSE06 perturbation theory for the electronic permittivity, at 0 K, in its magnetic order", "program": "dft", "known_error": "In our tests of this method on magnetic insulators in which HSE06 gave a value, most of them with a U, the electronic permittivity was typically 5% from the measured one (12 crystals, whose mean errors reached 10%), and the static one typically 7% (15, many measured at room temperature, whose mean errors reached 21%)."}, "notes": ["Perturbation theory here doesn't take r²SCAN with spin, so the electronic permittivity is HSE06's, on the same structure.", "The indices and the reflectance, at normal incidence, hold well below the gap and above the vibrations, and the polarisability is by Clausius and Mossotti's relation. A single permittivity is a mean over directions, and the single index and the reflectance follow from the mean electronic permittivity. The principal indices are listed lowest first, and the birefringence is their spread.", "Tensors have x along a and y in the plane of a and b, and a Born tensor is that of the atom at its site's listed position, with a row for each direction of the field. An element's sites are numbered in the structure's order.", "The listed frequencies are harmonic, at Γ and transverse, with each degenerate set given once. Stability away from Γ wasn't calculated.", "The remaining notes are on the crystal's structure and ground state.", "In our tests on oxides of divalent Mn or Ni, the gap in r²SCAN with a U was mostly too narrow, by up to 1.8 eV.", "r²SCAN+U can choose the wrong magnetic order, or give one to a crystal that really has none."], "values": {"static_permittivity": 10.0, "electronic_permittivity": 3.47, "ionic_permittivity": 6.55, "refractive_index": 1.86, "principal_refractive_indices": [1.726, 1.875, 1.976], "birefringence": 0.25, "reflectance_below_the_gap": 0.091, "electronic_polarisability_Å3_per_formula_unit": 12.3, "static_permittivity_tensor": [[13.9, 0, 2.53], [0, 8.26, 0], [2.53, 0, 7.86]], "electronic_permittivity_tensor": [[3.9, 0, -0.04], [0, 3.52, 0], [-0.04, 0, 2.98]], "born_charges_e": [{"site": "Mn", "mean": 2.67, "tensor": [[2.61, 0, 0.34], [0, 2.99, 0], [-0.03, 0, 2.42]]}, {"site": "Se", "mean": 2.88, "tensor": [[3.71, -0.64, 0.05], [0.1, 3.07, 0.31], [-0.04, 0.52, 1.85]]}, {"site": "O1", "mean": -2.01, "tensor": [[-3.93, 0, 1.6], [0, -1.12, 0], [0.44, 0, -0.98]]}, {"site": "O2", "mean": -1.73, "tensor": [[-1.85, -0.85, -1.02], [-0.82, -1.68, -0.64], [-0.32, -0.25, -1.67]]}, {"site": "O3", "mean": -1.47, "tensor": [[-1.2, 0.25, 0], [-0.19, -2.33, 0.59], [0.15, -0.19, -0.9]]}], "infrared_active_frequencies_cm-1": [44, 92, 94, 134, 152, 195, 210, 232, 234, 248, 288, 323, 371, 410, 431, 464, 525, 749, 749, 842, 858], "permittivity_that_each_adds": [2.04, 0.03, 0.02, 0.52, 0.36, 0.02, 0.5, 0.55, 0.02, 0.06, 0.05, 0.81, 0.0, 0.2, 0.12, 0.0, 0.81, 0.2, 0.12, 0.02, 0.08], "other_optical_frequencies_cm-1": [63, 79, 99, 107, 128, 137, 143, 159, 199, 226, 229, 242, 266, 276, 341, 371, 420, 436, 440, 563, 780, 786, 838, 860], "highest_polar_longitudinal_frequency_cm-1": 912}, "structure": {"cell": {"a": 8.039, "b": 10.951, "c": 5.881, "beta": 118.28}, "sites": [["Mn", "4e", 0, 0.0815, 0.25], ["Se", "8f", 0.1492, 0.3577, 0.1217], ["O", "4e", 0, 0.4203, 0.25], ["O", "8f", 0.154, 0.0663, 0.6712], ["O", "8f", 0.1901, 0.2146, 0.2282]], "relaxed_in": "r²SCAN+U (U = 1.7 eV on Mn)", "starting_structure": "a calculated one from the Materials Project"}, "ground_state": {"method": "r²SCAN+U", "program": "dft", "energy_above_hull_meV_per_atom": 0, "magnetic_order": "antiferromagnetic"}, "notes_on_the_results": {"notes": ["Of the 6.55 that the ions add to the mean permittivity, 2.04 comes from the vibration at 44 cm⁻¹ (kinetic energy 76% O, 12% Se and 12% Mn), 0.81 from that at 323 cm⁻¹ (79% O and 12% Se) and 0.81 from that at 525 cm⁻¹ (90% O). The polar vibrations' mean frequency, weighted by what each adds and taken over inverse squares, is 76 cm⁻¹.", "The lowest optical vibration's kinetic energy is 76% O, 12% Se and 12% Mn, and the highest one's 88% O and 12% Se.", "The structure's symmetry forbids piezoelectricity.", "For comparison, the crystal was relaxed again and calculated wholly in PBEsol, with a U of 3.9 eV on Mn. Its volume there is 0.9% smaller. That gives a mean electronic permittivity of 4.08 and a static one of 12.5, with the lowest vibration at 39 cm⁻¹. That relaxation, and any run in PBEsol with phonons or Berry phases, count in this record's times, but not in its values."]}, "run_times": {"this_property": ["r²SCAN+U finite-difference Γ-point phonons with their ground state (32 atoms, 40 k-points, spin-polarised): 38 min on 16 vCPUs (AMD EPYC).", "r²SCAN+U single point with Berry-phase polarisation, 25 runs (32 atoms, 60 k-points, spin-polarised): 3.2 to 6.6 min each on 16 vCPUs (AMD EPYC), summing to 2.0 h.", "HSE06 single point (32 atoms, 12 k-points, spin-polarised): 51 s on 16 vCPUs (AMD EPYC).", "HSE06 DFPT permittivity and Born charges with their ground state (32 atoms, 12 k-points, spin-polarised): 25 min on 32 vCPUs (AMD EPYC).", "PBEsol+U single point (32 atoms, 24 k-points, spin-polarised): 25 s on 4 vCPUs (AMD EPYC).", "PBEsol+U single point (32 atoms, 90 k-points, spin-polarised): 21 s on 16 vCPUs (AMD EPYC).", "PBEsol+U relaxation (32 atoms, 24 k-points, spin-polarised, 9 steps): 23 s on 16 vCPUs (AMD EPYC).", "PBEsol+U single point with band energies, 3 runs (32 atoms, 90 k-points, spin-polarised): from 28 s (bands at 27 k-points) to 50 s (bands at 80 k-points) on 16 vCPUs (AMD EPYC), summing to 1.8 min.", "PBEsol+U DFPT Γ-point phonons, permittivity and Born charges with their ground state (32 atoms, 40 k-points, 48-point k-mesh for the field's response in a reduced basis, spin-polarised): 77 min on 16 vCPUs (AMD EPYC).", "Together these used 77 vCPU-hours."]}}